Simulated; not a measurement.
{"material": "amorphous Ge₈Sb₈Te₈₄", "nominal_atomic_percent": {"Ge": 8.0, "Sb": 8.0, "Te": 84.0}, "how_its_cells_were_made": "A learned potential (a NEP) cooled 6 melts of about 100 atoms (starting temperature 1200 K) at 0.7 to 2.1 K/ps, under 0.3 GPa, and another, PET-MAD, annealed them. VASP, in r²SCAN+rVV10 without spin, then relaxed each glass's atoms and volume at 0 K. The melts were cooled under a load, which was chosen to bring six trial glasses near their measured densities. So fast a quench leaves more disorder than a real glass has, and the composition may really crystallise or unmix.", "cells": 6, "density": {"method": "The volume that VASP's r²SCAN+rVV10 gave after the learned potential's quench.", "known_error": "It was about 4% under the measured density in 32 chalcogenide glasses and films.", "g_per_cm3": 5.67}, "thermal_conductivity": {"method": "Calculated by the harmonic theory of Allen and Feldman, in r²SCAN+rVV10 without spin, by our plane-wave PAW DFT code. That relaxed each cell's atoms again at its volume, to 0.003 eV/Å, and found its force constants by perturbation theory, at 300 eV and Γ. They were interpolated to 4×4×4 wavevectors, with the long-ranged forces of the Born charges. Those forces are left out in cells 1, 3, 4, 5 and 6, where the filled and empty levels at that k-point, which may be a defect's, lie within 0.5 eV, and the levels there are smeared by 0.05 eV. A mode's diffusivity sums its couplings to the others by the heat flux, and we gave that sum's delta function a Gaussian's standard deviation of 0.25 to 0.26 meV, which is four spacings of the lower half of the modes. The modes have Bose–Einstein statistics, and the structure is frozen at every temperature. Anharmonicity, the long free paths of sound waves, any electrons' heat and a film's interfaces are left out.", "known_error": "It usually reads low, and it failed its check on changes. For about 35 chalcogenide glasses and films at room temperature, it gave a median of about 0.75 of the measured value, and 0.6 to 1.15 for eight in ten. Most bulk selenides read about 0.7, as did Ge₂Sb₂Te₅, the best-measured film, while one laboratory's films and two Te-rich glasses mostly read high. It followed the changes among bulk Ge–Ga–Se glasses, but among like tellurides it did worse than assuming none. Other temperatures are unchecked, and many such glasses soften or crystallise below 600 K.", "numerical_tests": "In tests on about ten chalcogenide cells, another k-point moved the value at 300 K by up to 4%, and the recommended 500 eV by about 1% at most. Leaving out the Born charges' forces lowered it by 2 to 6%. VASP's force constants, with our own sum, gave 7% more in one cell. Twice the atoms moved GeSe₂'s by −1 ± 3%.", "cautions": ["Some of these results are doubtful; see the notes after them."], "at_300_k_w_per_m_k": 0.136, "its_standard_error_over_the_cells": 0.003, "by_cell_at_300_k_w_per_m_k": {"1": 0.137, "2": 0.14, "3": 0.132, "4": 0.143, "5": 0.125, "6": 0.136}, "thermal_diffusivity_at_300_k_mm2_per_s": 0.12, "by_temperature_w_per_m_k": {"100 K": 0.129, "150 K": 0.133, "200 K": 0.134, "250 K": 0.135, "300 K": 0.136, "400 K": 0.136, "500 K": 0.136, "600 K": 0.136}, "notes_on_the_results": {"cautions": ["In cells 2, 3, 4 and 6, some interpolated modes away from Γ are imaginary, and are left out.", "Cell 3: It had an imaginary mode of 4.9 cm⁻¹ at Γ, and was pushed along that and relaxed again.", "Cell 3: It had an imaginary mode of 5.4 cm⁻¹ at Γ, and was pushed along that and relaxed again."]}}, "minimum_thermal_conductivity": {"method": "Cahill and Pohl's formula, for comparison, with the speeds of sound from Voigt's averages of VASP's r²SCAN+rVV10 elastic constants. For those a learned potential proposed how the ions follow a strain.", "known_error": "It reads high. For about 35 chalcogenides, the value at 300 K was a median 1.3 times the measured one, and 1.1 to 2.1 for eight in ten. Such cells' Young's moduli average about 14% under the measured ones, so the speeds are probably a little low.", "longitudinal_and_transverse_speeds_km_per_s": [2.18, 1.16], "at_300_k_w_per_m_k": 0.23, "at_high_temperature_w_per_m_k": 0.23}, "thermodynamics": {"method": "Our harmonic sums over the same r²SCAN+rVV10 modes of our DFT code, at constant volume.", "known_error": "They weren't checked against measurements. They leave out anharmonicity, expansion, the glass transition and the configurational entropy.", "heat_capacity_j_per_g_k": {"100 K": 0.171, "150 K": 0.187, "200 K": 0.194, "250 K": 0.197, "300 K": 0.199, "400 K": 0.201, "500 K": 0.201, "600 K": 0.202}, "vibrational_entropy_at_300_k_j_per_k_and_mole_of_atoms": 50.9, "zero_point_energy_mev_per_atom": 17.0}, "vibrations": {"method": "Our sums over the same harmonic r²SCAN+rVV10 modes and Allen–Feldman diffusivities of our DFT code, with the cells pooled. A participation ratio is 1 where all atoms share a mode's energy equally.", "known_error": "They weren't checked against measurements. In four cells of various glasses, VASP's wavenumbers agreed within about 5 cm⁻¹ (root mean square). So small a cell describes the lowest band poorly, and overstates a localised mode's participation ratio.", "columns": ["per cent of the modes", "their mean diffusivity in mm²/s", "per cent of the conductivity at 300 K", "their mean participation ratio at Γ", "per cent of the infrared intensity at Γ, by the Born charges of cell 2"], "by_wavenumber_per_cm": {"0 to 20": [4.2, 0.441, 15.8, 0.44, 1.9], "20 to 40": [14.1, 0.25, 29.8, 0.5, 7.2], "40 to 60": [17.4, 0.168, 24.8, 0.48, 11.4], "60 to 80": [16.4, 0.114, 15.7, 0.43, 11.6], "80 to 100": [10.0, 0.067, 5.6, 0.27, 17.5], "100 to 120": [6.2, 0.04, 2.0, 0.14, 13.9], "120 to 140": [8.2, 0.04, 2.7, 0.18, 18.6], "140 to 160": [10.6, 0.031, 2.7, 0.18, 7.7], "160 to 180": [7.2, 0.013, 0.8, 0.1, 5.1], "180 to 200": [1.6, 0.002, 0.0, 0.03, 1.2], "200 to 220": [2.2, 0.003, 0.0, 0.03, 2.2], "220 to 240": [1.7, 0.003, 0.0, 0.03, 1.7], "240 to 260": [0.1, 0.0, 0.0, 0.02, 0.0]}}, "notes_on_the_results": {"remarks": ["1 of the 6 melts showed Bragg peaks at first, and ended amorphous only when cooled again, faster."]}, "run_times": ["r²SCAN+rVV10 relaxation, perturbation theory and Allen–Feldman sums in our DFT code, 5 runs (100 atoms): 3,728 to 9,772 s each on 16 vCPUs (AMD EPYC).", "r²SCAN+rVV10 relaxation, perturbation theory with a field and Allen–Feldman sums in our DFT code (100 atoms): 3,412 s on 16 vCPUs (AMD EPYC)."]}